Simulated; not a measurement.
{"formula": "LaZn10Al2", "space_group": "Fmmm", "property": "optical response and colour of a metal", "method": {"name": "r²SCAN", "program": "dft", "known_error": "In our tests on 21 metals, its reflectance near 633 nm missed the measured one by 4 percentage points in the median, but by 19 to 28 in copper, TiN and AuAl₂, and in an earlier test by 38 in VN."}, "notes": ["The spectrum is that of independent particles, without local fields or spin–orbit coupling. The free electrons' damping isn't calculated, but taken as 0.1 eV. The transitions between bands are smeared by 0.1 eV, and their lifetimes, which would smooth peaks and dips, are left out.", "A reflectance is a flat surface's at normal incidence, and the colour is that of its mirror reflection in daylight. They and ε are means over polarisations. The film is free-standing and has that mean ε, and the sunlight is AM1.5G. The sphere is far smaller than the wavelength, and a value for a range is a mean over photon energy.", "r²SCAN misplaces the f levels of La, so the transitions from or to them are unreliable.", "The lowest plasmon is taken as the first energy at which ε₁ rises through zero with an ε₂ under 2, or under 5 if that zero is sharp. The strongest peak of energy loss can lie far higher. Over 8 eV ε₁ often grazes zero, so the plasmon can be many eV wide, and another zero could have counted. Its energy hasn't been tested against measurement."], "structure": {"cell": {"a": 5.299, "b": 12.559, "c": 12.57}, "sites": [["La", "4a", 0, 0, 0], ["Zn", "8d", 0.25, 0, 0.25], ["Zn", "16m", 0, 0.1107, 0.3859], ["Zn", "16m", 0, 0.1782, 0.1792], ["Al", "8e", 0.25, 0.25, 0]], "relaxed_in": "r²SCAN", "starting_structure": "a calculated one from the Alexandria database"}, "values": {"unscreened_plasma_energy_of_free_electrons_eV": 5.0, "least_unscreened_plasma_energy_over_polarisations_eV": 4.52, "polarisation_of_plasmon_and_onset": "along a", "lowest_plasmon_eV": 12.87, "interband_onset_eV": null, "reflectance_percent": {"450 nm": 73, "550 nm": 75, "633 nm": 73, "650 nm": 73}, "permittivity_at_633_nm": {"ε1": -19, "ε2": 47}, "interband_ε2": {"0.5 eV": 60, "0.75 eV": 52, "1 eV": 50, "1.25 eV": 59, "1.5 eV": 59, "2 eV": 44, "3 eV": 15, "5 eV": 5.1}, "plasmonic_quality_−ε1/ε2_at_633_nm": 0.41, "colour_CIELAB": {"L*": 89, "a*": -1, "b*": 1, "C*": 2}, "sunlight_absorbed_by_an_opaque_piece_percent": 29, "daylight_through_a_10_nm_film_percent": 9, "width_of_hyperbolic_range_eV": 0.0, "absorption_of_a_small_sphere_in_water_um2_per_um3": {"400 to 700 nm": 7.8, "700 to 1350 nm": 2.4}, "mean_interband_ε2_from_800_to_2500_nm": 55}, "ground_state": {"method": "r²SCAN", "program": "dft", "energy_above_hull_meV_per_atom": 46, "magnetic_order": "none"}, "notes_on_the_results": {"notes": ["The free electrons' plasma energy is 5.00 eV (5.8 along a, 4.5 along b and 4.6 along c). The plasmon is given for light polarised along a, where the crystal conducts best. With the transitions between bands, the lowest plasmon lies at 12.87 eV, where that polarisation's ε₁ rises through zero and ε₂, with the free electrons' part, is 0.62.", "Up to 8 eV, the mean ε₂ of the transitions between bands has a local peak of 59 at 1.4 eV. For light polarised along a, the ε₂ of the transitions between bands is already over 1 at 0.3 eV, the lowest energy that is looked at, so no onset is given. A clear window, in which it stays under 1 just above the plasmon, is looked for only where the plasmon lies under 5 eV.", "At 633 nm, depending on the polarisation, it reflects 76% along a, 70% along b and 74% along c, a contrast of 7 points by the unrounded values.", "The absorption of a small sphere of it in water has no strong, clear peak between 0.5 and 5 eV, but rises to 63 μm² per μm³ by 5 eV. The sphere's plasmon needs ε₁ near −3.5 and a small ε₂.", "From 0.69 eV to 1.57 eV, ε₁ is negative for one polarisation and positive for another. But to count as hyperbolic it has to be larger in size than ε₂ in both, and no such range is 0.05 eV wide. Within that stretch it comes nearest at 0.88 eV, where ε is −19 + 55i along a, 9.8 + 46i along b and 18 + 49i along c."]}, "run_times": {"this_property": ["r²SCAN single point with independent-particle optics (13 atoms, 375 k-points, 145 bands, k·p interpolation between the k-points): 2.9 min on 4 vCPUs (AMD EPYC)."]}}